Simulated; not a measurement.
{"film": "Mo", "face": "Mo(110)", "precursor": "Mo(CO)6", "co_reactants": ["H2O2"], "about": "A calculated cycle of thermal atomic layer deposition (ALD), in growth on one face of the film itself, so it says nothing of nucleation on another material. Its values are calculated, and use a measurement only where they say so. The precursor and the process may never have been tried, and volatility wasn't calculated. * marks an adsorbed species, (g) a gas and (s) a solid. Formulas show which atoms are joined, and no multiple bonds.", "caveat": "In rev-vdW-DF2's tests of this slab with Cl, CO and an adatom, a finer k-mesh than the energies' moved an energy of adsorption by up to 0.03 eV (1.5%), a wider cell (where the site was the same) by 0.02 eV (0.8%), and more held layers by 0.02 eV (0.9%), where the percentages are of those energies' mean size.", "series": ["Thermal ALD on Mo(110) with H2O2, in which the metal's precursor changes", "Thermal ALD on Mo(110) from Mo(CO)6, in which the co-reactant changes", "Thermal ALD from Mo(CO)6 and H2O2, in which the film or its face changes"], "conditions": "Mo(CO)6 at 10 Pa for 2 s, then H2O2 at 100 Pa for 10 s, each followed by 5 s in vacuum.", "method": {"slab": "The slab was cut from the crystal at rev-vdW-DF2's lattice (a = 3.149 Å), and is 6.7 Å thick, with its lowest 50% of atoms held.", "dft": "Plane-wave PAW DFT in our DFT code. Each adsorbed fragment and each step was calculated alone on a slab about 11 to 14 Å wide. Learned potentials proposed poses and paths, and rev-vdW-DF2 gave the structures and the adsorbates' harmonic vibrations. r²SCAN+rVV10, optB88-vdW and RPBE are single points on those. optB88-vdW is close kin to rev-vdW-DF2, so their agreement shows little. RPBE has no dispersion, and can leave a molecule unbound on those structures, which acts as a false barrier to its landing, so its kinetics means little for bulky precursors.", "network": "The steps were listed by rule: the loss of each ligand, the scissions of small fragments, chosen transfers of H and of ligands, and the ways to volatile products. A step outside that list may be faster. A metal complex or silane that any of our cycles doses is taken only in the pose in which it lands, even where a step makes it on the face. Some have a form that is lower by 0.2 to about 2 eV, so such a step can be far too slow. No step here joins C* to C2*, which can matter. ", "rates": "Harmonic transition-state theory, on the adsorbates' own modes less a saddle's lowest, with those under 50 cm⁻¹ raised to that, and ideal gases with their full entropy. There's no tunnelling, and equivalent paths count once. Diffusion and a molecule's landing in its adsorbed state are assumed to have no barrier. An atom joins or leaves a solid, with no barrier, as a bare adatom. On a flat face a lone one usually lies well above the solid, so the last ligand may leave more easily at a real step or island. A metal atom can also do so with one of the face's O, as at a kink, and in a further run with one halogen. Either can give etching, which may or may not be real. Where DFT's layers of a compound film's own elements, or of Al or Zn, gather into islands, atoms also pass straight between those and the solids, which can speed etching as well as growth, though a step's values are a lone adatom's. Other atoms first have to leave theirs.", "simulation": "Our own mean-field rate equations, with 15 sites a nm² and nothing fitted to measurements, ran from the clean face for up to 100 cycles. Residues can go on building up for thousands, so even a growth that isn't marked as still changing may later fall, or stop. By-products never return, one with a metal, Si or B but no C or H leaves no faster than its vapour pressure in that functional allows (where it isn't also a reactant, and the calculated solids and 100 Pa of O2 can make it up; RPBE's is often many powers of ten above the others', and can give false etching), and the face keeps its structure. In a cycle, residues stay on top and block the face, and a solid that their chemical potentials favour is only noted. The precursor was also run by itself, on the steps that all its cycles on this face share, and once more with its metal's carbides, nitrides, oxides and phosphides free to grow and one atomic layer of the film within reach. Any carbon of its own can also become graphite, with no barrier, in a third such run, and in no other. In those three its own O, and its N except on a nitride, are crowded as its other fragments are. No other solid has a surface of its own, so the model can miss the growth of an oxide that ends a real window. The cycles ended sooner only where they repeated exactly, or were very slow to integrate. Any others are marked as still changing if their deposit varied by over 5% plus 0.005 atoms a nm² in the last 30, unless they swing. A swing's mean can depend on the time steps. Bare foreign adatoms that are under 1e-20 a site name no solid, unless the face also holds islands of them, or bare carbon chains.", "crowding": "A fragment's binding weakens as in DFT's layers of it, or of one with the same two or more atoms other than H, and steeply beyond the densest, which a small cell can make too sharp for a large ligand. Any other, and NH3, is raised by the layer's spreading pressure times its van der Waals footprint, and if it's volatile by at most its binding. Any attraction in DFT's layers is left out, unless single atoms gather into islands. A gas with a calculated vapour pressure counts as volatile above 1e-4 Pa, a sharp switch that can itself start or stop the growth. Only this cycle's own layers lend their curves, so another cycle on this face may crowd the same fragment differently. A molecule that may lie on top of the layer takes almost no room, so one that evaporates slowly can pile up past a layer. A metal complex's saddle is raised as its reactants are, and any other by the mean of its two sides. There are no hydrogen bonds between unlike species, so NH3 and H2O are hindered too much. In 5678 of our rev-vdW-DF2 calculations of a fragment or a saddle in a layer of another, made after this rule was chosen, the mean rise was 0.52 eV, and 0.80 eV by this rule, whose mean error was 0.50 eV (77% of the rises' mean size). 40% of those layers were of O, CO, Cl or F, and 75% on pure metals. A full layer can jam, since a step's products need their whole size in it, which can give a false lack of growth. Growth can be very sensitive to those sizes: making one residue 7% smaller cut one cycle's a hundredfold, and giving fragments that differ only in H their own sizes, in place of one, moved some onsets by over 200 K, in several functionals alike. The model also assumes that H crowds only H, that bare metal atoms crowd only each other, that a co-reactant's own O, N, halogen, Si, B, Al or Zn species crowd only each other (but for O beside a halide or oxide precursor), and that all the rest crowd each other. In DFT's layers those groups do crowd each other. The assumption stands in for a real layer's defects and for reactions on top of it, so the groups' amounts can add up to more than a real face holds. One further run has a single group."}, "checks_against_measurements": ["This model missed our pass mark against published processes (70% of each outcome right, and temperatures within 50 K, better than guessing their median and 75% in order). So did an earlier version, whose cases guided its changes. It ran at its own doses, on flat faces, and is fitted to no case, but wasn't built blind to any. Growth counted, self-limited or not, at any temperature that the paper tried, unless one foreign solid stayed favoured. The figures are rev-vdW-DF2's. Its new cases are too few for a pass. Of 6 processes that grew the metal, it grew it in 3, but all of those are just old cases with one more dose. In 6 that grew an oxide or a nitride, it grew no metal, but nothing else either. For 7 precursors, its temperatures of decomposition were a mean 219 K from the published ones (42% of the absolute temperature; +162 K with its sign), or 120 K (23%; +40 K) if their carbon can become graphite, against 85 K for guessing their median. Many of the published ones are only upper bounds, and one is disputed. On the old cases, which are no test of the changes, it grew the metal in 19 of the 24 that did (RPBE in 4, and rev-vdW-DF2 in 2 if every adsorbate crowds every other), and wrongly in 3 of the 11 that didn't. It was off by 78 K (16%; +58 K) in 18 lowest reported temperatures of growth, against 47 K for guessing, and by 267 K (50%; +255 K) in 8 of decomposition, or 126 K (24%; +37 K) with graphite, against 86 K. Temperatures outside 50 to 650 °C count as those ends, and without graphite 9 of the 15 precursors didn't decompose below 650 °C. Most of the processes that grew the metal burn the ligands of Ru, Rh or Ir, and none confirms the model's growth from a chloride, or of a silicide or an aluminide.", "Against the tabulated enthalpies of 26 whole reactions of 12 precursors (halides, carbonyls and RuO₄), for each molecule of precursor, the mean absolute error was 1.57 eV (47% of the mean size) in rev-vdW-DF2, 1.59 (47%) in r²SCAN+rVV10, 1.94 (57%) in optB88-vdW and 1.76 (52%) in RPBE. Every one was too far uphill in every method, so the methods' spread doesn't show this error. VASP repeated three of them in all but RPBE, and was a further 0.05 to 0.36 eV uphill (2% to 13% of the error). In rev-vdW-DF2, 93 differences between them of over 0.3 eV (5.1 on average) were 15% off, and 95% had the right sign. So rev-vdW-DF2 missed our pass mark (0.5 eV and 15%). For 3 that burn two precursors' ligands, the mean absolute error was 5.53 eV (8.9% of the mean size) in rev-vdW-DF2, 4.46 (7.1%) in r²SCAN+rVV10, 5.67 (9.1%) in optB88-vdW and 4.88 (7.8%) in RPBE. So rev-vdW-DF2 missed our pass mark (the same).", "Against 15 barriers of small molecules on Ru, Rh, Ir and NiAl, derived from measurements (three are those of functionals that match molecular beams, one of them RPBE), the mean absolute error was 0.41 eV (46% of the mean size) in rev-vdW-DF2, 0.50 (55%) in r²SCAN+rVV10, 0.35 (39%) in optB88-vdW and 0.16 (18%) in RPBE. On average rev-vdW-DF2 put the 7 from the gas 0.56 eV (77%) too low, the 5 splittings on the surface 0.29 eV (31%) too low and the 3 recombinations 0.28 eV (22%) too high. In rev-vdW-DF2, 29 differences between them of over 0.2 eV (0.87 on average) were 58% off, and 86% had the right sign. So rev-vdW-DF2 missed our pass mark (0.2 eV and 25%, with differences under 50% off and 85% right in sign). RPBE met it. Trends between faces are barely tested. No measured case had a halogen, a precursor or a large ligand, or was on Mo or a silicide.", "Against 9 binding energies of H, O and small molecules on Ru, Rh and Ir, derived from measurements, the mean absolute error was 0.33 eV (29% of the mean size) in rev-vdW-DF2, 0.49 (43%) in r²SCAN+rVV10, 0.33 (29%) in optB88-vdW and 0.29 (25%) in RPBE. In rev-vdW-DF2, all of them were too strong. RPBE's error is mostly that of NH₃ and two alkanes, which it binds too weakly or not at all. In rev-vdW-DF2, 7 differences between them of over 0.2 eV (0.61 on average) were 25% off, and 100% had the right sign. So rev-vdW-DF2 missed our pass mark (0.2 eV and 25%, with differences under 50% off and 85% right in sign). Trends between faces are barely tested. No measured case had a halogen, a precursor or a large ligand, or was on Mo or a compound."], "this_network": {"fragments": 48, "steps": {"with a saddle": 83, "with an estimated top": 4, "dropped, since a fragment of theirs falls apart by itself": 3}, "layers": 10}, "how_steps_are_given": "Each functional's list is the reaction energy and the barrier (electronic, in eV), and log10 of the rate constant per second at 200, 300 and 400 °C. All are for the bare face, and count from reactants that lie apart, so crowding changes them. A rate is the constant times each reactant's coverage, and a landing's is for one site at its dose's pressure. The bonds and the prefactor are rev-vdW-DF2's, and the prefactor goes with the electronic barrier at 300 °C. The lists of fastest steps rank only scissions, chosen transfers and desorption, and not additions or most other reverse steps, which may be faster.", "cycle": {"simulation": "rev-vdW-DF2's at 100 °C", "outcome": "self-limited growth, with solid MoO2 favoured", "its last cycle's balance for each Mo atom, to two figures, without traces but with side reactions, which an endless supply of gas can make huge": "Mo(CO)6(g) + 4.7 H2O2(g) → Mo(s) + 4.7 CO2(g) + 1.3 CO(g) + 4.7 H2O(g)", "route": "One closed route along that cycle's net flows, for one unit of Mo. Others run beside it, so its net reaction needn't be the balance.", "net": {"reaction": "Mo(CO)6(g) + 6 H2O2(g) → Mo(s) + 6 CO2(g) + 6 H2O(g)", "electronic energy, and free energy at 200, 300 and 400 °C with each gas at 1 bar, in eV": {"rev-vdW-DF2": [-20.18, -23.02, -23.6, -24.16], "r²SCAN+rVV10": [-21.0, -23.84, -24.42, -24.98], "optB88-vdW": [-19.87, -22.71, -23.29, -23.85], "RPBE": [-20.6, -23.45, -24.02, -24.58]}, "agreement": "The functionals agree on the sign at 300 °C, where they differ by up to 1.13 eV, or 5% of its mean size.", "by_other_methods": {"about": "Enthalpy at 298 K, partly from measurement. The gases and the solid's free atoms are in each method, in Gaussians, with rev-vdW-DF2's vibrations. The atoms condense by their elements' measured enthalpies of sublimation (CRC Handbook, 2000), and a compound forms from its elements in rev-vdW-DF2. It has no spin–orbit coupling, whose lowering of a heavy atom would put deposition further downhill. No rate or simulation uses it. Against the tabulated enthalpies of 12 reductions of gaseous halides and oxides by H₂, the mean absolute error was 0.46 eV (20% of the mean size) in ωB97M-V, 0.55 (23%) in ωB97M(2) and 0.35 (15%) in CCSD(T). So ωB97M-V missed our pass mark (0.5 eV and 15%). On the 26 reactions by which the slabs' methods were checked, the mean absolute error was 0.72 eV (21% of the mean size) in ωB97M-V, 0.85 (25%) in ωB97M(2) and 0.32 (9.4%) in CCSD(T). On the 3 that burn ligands, the mean absolute error was 1.68 eV (2.7% of the mean size) in ωB97M-V, 1.68 (2.7%) in ωB97M(2) and 0.32 (2.1%) in CCSD(T) (on the 1 that gave a value). No scored case had Rh or Ir.", "enthalpy_at_25_°C_eV": {"CCSD(T)": -21.42, "ωB97M-V": -21.78, "ωB97M(2)": -21.27}}}, "doses": [{"dose": "Mo(CO)6", "sum": "Mo(CO)6(g) + 2 O* → Mo(CO)4* + 2 CO2(g)", "steps": [{"step": "Mo(CO)6(g) → Mo(CO)6*", "rev-vdW-DF2": [-4.69, 0.0, 3.7, 3.7, 3.6], "r²SCAN+rVV10": [-5.26, 0.0, 3.7, 3.7, 3.6], "optB88-vdW": [-4.4, 0.0, 3.7, 3.7, 3.6], "RPBE": [-2.05, 0.0, 3.7, 3.7, 3.6]}, {"step": "Mo(CO)6* → Mo(CO)5* + CO*", "rev-vdW-DF2": [-1.43, 0.08, 11.8, 12.0, 12.1], "r²SCAN+rVV10": [-1.57, 0.11, 11.6, 11.8, 11.9], "optB88-vdW": [-1.34, 0.03, 12.4, 12.5, 12.5], "RPBE": [-1.26, 0.0, 13.0, 13.1, 13.1], "bonds_at_the_saddle": "Mo–C 2.73 Å", "log10_prefactor": 12.7}, {"step": "Mo(CO)5* → Mo(CO)4* + CO*", "rev-vdW-DF2": [-0.79, 0.39, 8.1, 8.9, 9.4], "r²SCAN+rVV10": [-1.03, 0.36, 8.5, 9.2, 9.7], "optB88-vdW": [-0.76, 0.36, 8.4, 9.1, 9.6], "RPBE": [-0.68, 0.33, 8.8, 9.5, 9.9], "bonds_at_the_saddle": "Mo–C 3.11 Å", "log10_prefactor": 12.3}, {"step": "CO* + O* → CO2*", "times": "2", "rev-vdW-DF2": [1.47, 1.74, -5.9, -2.7, -0.4], "r²SCAN+rVV10": [1.56, 1.86, -7.2, -3.8, -1.3], "optB88-vdW": [1.51, 1.76, -6.1, -2.8, -0.5], "RPBE": [1.58, 1.77, -6.2, -2.9, -0.6], "bonds_at_the_saddle": "C–O 1.66 Å", "log10_prefactor": 12.6}, {"step": "CO2* → CO2(g)", "times": "2", "rev-vdW-DF2": [1.55, 1.55, 0.1, 3.0, 5.0], "r²SCAN+rVV10": [1.77, 1.77, -2.2, 1.0, 3.3], "optB88-vdW": [1.54, 1.54, 0.2, 3.1, 5.1], "RPBE": [0.58, 0.58, 10.5, 11.6, 12.3], "log10_prefactor": 16.7}]}, {"dose": "H2O2", "sum": "Mo(CO)4* + 6 H2O2(g) → Mo(s) + 4 CO2(g) + 6 H2O(g) + 2 O*", "steps": [{"step": "Mo(CO)4* → Mo(CO)3* + CO*", "rev-vdW-DF2": [0.22, 0.37, 8.9, 9.6, 10.1], "r²SCAN+rVV10": [0.22, 0.4, 8.6, 9.3, 9.9], "optB88-vdW": [0.22, 0.32, 9.4, 10.0, 10.5], "RPBE": [0.12, 0.19, 10.8, 11.2, 11.4], "bonds_at_the_saddle": "Mo–C 3.47 Å", "log10_prefactor": 12.9}, {"step": "Mo(CO)3* → Mo(CO)2* + CO*", "rev-vdW-DF2": [0.35, 0.42, 8.8, 9.6, 10.2], "r²SCAN+rVV10": [0.37, 0.45, 8.4, 9.3, 9.9], "optB88-vdW": [0.32, 0.38, 9.2, 9.9, 10.4], "RPBE": [0.21, 0.29, 10.2, 10.7, 11.1], "bonds_at_the_saddle": "Mo–C 2.82 Å", "log10_prefactor": 13.3}, {"step": "Mo(CO)2* → Mo(CO)* + CO*", "rev-vdW-DF2": [0.5, 0.5, 8.6, 9.3, 9.9], "r²SCAN+rVV10": [0.55, 0.55, 8.2, 9.3, 9.9], "optB88-vdW": [0.44, 0.44, 9.0, 9.7, 10.2], "RPBE": [0.39, 0.39, 8.8, 9.6, 10.1], "bonds_at_the_saddle": "Mo–C 3.05 Å", "log10_prefactor": 13.7}, {"step": "H2O2(g) → 2 OH*", "times": "6", "note": "No minimum was found for H2O2*, whose pieces stand for it.", "rev-vdW-DF2": [-6.26, 0.0, 5.1, 5.1, 5.1], "r²SCAN+rVV10": [-6.75, 0.0, 5.1, 5.1, 5.1], "optB88-vdW": [-6.33, 0.0, 5.1, 5.1, 5.1], "RPBE": [-5.25, 0.0, 5.1, 5.1, 5.1]}, {"step": "Mo(CO)* → Mo* + CO*", "rev-vdW-DF2": [0.2, 0.2, 11.1, 11.5, 11.8], "r²SCAN+rVV10": [0.17, 0.2, 10.9, 11.4, 11.7], "optB88-vdW": [0.16, 0.16, 11.9, 12.1, 12.3], "RPBE": [0.12, 0.12, 12.6, 12.9, 13.1], "bonds_at_the_saddle": "Mo–C 2.77 Å", "log10_prefactor": 13.3}, {"step": "2 OH* → H2O* + O*", "times": "6", "rev-vdW-DF2": [0.32, 0.55, 8.0, 8.9, 9.5], "r²SCAN+rVV10": [0.41, 0.61, 7.4, 8.4, 9.1], "optB88-vdW": [0.34, 0.58, 7.7, 8.6, 9.2], "RPBE": [0.06, 0.52, 8.4, 9.2, 9.7], "bonds_at_the_saddle": "O–H 1.19 Å, H–O 1.23 Å", "log10_prefactor": 13.7}, {"step": "CO* + O* → CO2*", "times": "4", "values": "as above"}, {"step": "CO2* → CO2(g)", "times": "4", "values": "as above"}, {"step": "H2O* → H2O(g)", "times": "6", "rev-vdW-DF2": [0.68, 0.68, 8.4, 9.4, 10.2], "r²SCAN+rVV10": [0.79, 0.79, 7.2, 8.5, 9.3], "optB88-vdW": [0.69, 0.69, 8.3, 9.4, 10.1], "RPBE": [0.29, 0.29, 12.5, 12.9, 13.1], "log10_prefactor": 15.4}, {"step": "Mo* → Mo(s)", "reaction_energy_eV": {"rev-vdW-DF2": -1.12, "r²SCAN+rVV10": -1.18, "optB88-vdW": -1.03, "RPBE": -0.99}}]}]}, "competing_reactions": {"fastest_steps_of_each_reactant_and_ligand": {"Mo(CO)6*": [{"step": "Mo(CO)6* → Mo(CO)5* + CO*", "values": "as above"}, {"step": "Mo(CO)6* + O* → Mo(CO)5* + CO2*", "rev-vdW-DF2": [0.05, 1.72, -4.8, -1.6, 0.7], "r²SCAN+rVV10": [-0.01, 1.87, -6.4, -2.9, -0.4], "optB88-vdW": [0.17, 1.68, -4.4, -1.2, 1.0], "RPBE": [0.32, 1.51, -2.5, 0.3, 2.3], "bonds_at_the_saddle": "Mo–C 3.30 Å, C–O 1.74 Å", "log10_prefactor": 13.5}, {"step": "Mo(CO)6* → Mo(CO)6(g)", "rev-vdW-DF2": [4.69, 4.69, -30.9, -22.1, -16.0], "r²SCAN+rVV10": [5.26, 5.26, -37.0, -27.2, -20.3], "optB88-vdW": [4.4, 4.4, -27.9, -19.6, -13.8], "RPBE": [2.05, 2.05, -2.9, 1.0, 3.8], "log10_prefactor": 19.1}], "CO*": [{"step": "CO* → C* + O*", "rev-vdW-DF2": [-1.73, 0.83, 3.9, 5.4, 6.4], "r²SCAN+rVV10": [-1.88, 0.9, 3.1, 4.7, 5.8], "optB88-vdW": [-1.71, 0.82, 4.0, 5.4, 6.4], "RPBE": [-1.4, 1.03, 1.8, 3.6, 4.9], "bonds_at_the_saddle": "C–O 1.88 Å", "log10_prefactor": 12.7}, {"step": "CO* → CO(g)", "rev-vdW-DF2": [1.97, 1.97, -4.7, -1.1, 1.4], "r²SCAN+rVV10": [2.17, 2.17, -6.7, -2.8, -0.1], "optB88-vdW": [1.91, 1.91, -4.0, -0.5, 1.8], "RPBE": [1.45, 1.45, 0.9, 3.5, 5.3], "log10_prefactor": 16.2}]}, "the_precursor_alone": {"about": "One dose and purge of the precursor on the clean face at 400 °C, in rev-vdW-DF2's simulation.", "gases_given_off_less_taken_up_per_nm2": {"CO(g)": 100000, "Mo(CO)6(g)": -17000, "CO2(g)": 0.017}, "left_on_each_nm2": {"O*": 7.1, "C2*": 3.3, "C*": 0.6}, "one_of_its_routes": "Mo(CO)6(g) → Mo(s) + 6 CO(g)", "steps": [{"step": "Mo(CO)6(g) → Mo(CO)6*", "values": "as above"}, {"step": "Mo(CO)6* → Mo(CO)5* + CO*", "values": "as above"}, {"step": "Mo(CO)5* → Mo(CO)4* + CO*", "values": "as above"}, {"step": "Mo(CO)4* → Mo(CO)3* + CO*", "values": "as above"}, {"step": "Mo(CO)3* → Mo(CO)2* + CO*", "values": "as above"}, {"step": "Mo(CO)2* → Mo(CO)* + CO*", "values": "as above"}, {"step": "Mo(CO)* → Mo* + CO*", "values": "as above"}, {"step": "CO* → CO(g)", "times": "6", "values": "as above"}, {"step": "Mo* → Mo(s)", "values": "as above"}]}, "by_thermodynamics": {"about": "Each reactant's most favourable overall reaction by itself or with the film, whatever its rate, among the calculated solids and this network's gases, by rev-vdW-DF2's free energy at 300 °C.", "Mo(CO)6": {"reaction": "14 Mo(s) + Mo(CO)6(g) → 6 Mo2C(s) + 3 MoO2(s)", "electronic energy, and free energy at 200, 300 and 400 °C with each gas at 1 bar, in eV": {"rev-vdW-DF2": [-12.88, -11.18, -10.78, -10.4], "r²SCAN+rVV10": [-13.41, -11.72, -11.31, -10.93], "optB88-vdW": [-13.02, -11.33, -10.93, -10.54], "RPBE": [-7.84, -6.15, -5.75, -5.36]}, "agreement": "The functionals agree on the sign at 300 °C, where they differ by up to 5.56 eV, or 57% of its mean size."}, "H2O2": {"reaction": "Mo(s) + H2O2(g) → MoO2(s) + H2(g)", "electronic energy, and free energy at 200, 300 and 400 °C with each gas at 1 bar, in eV": {"rev-vdW-DF2": [-4.86, -4.71, -4.64, -4.57], "r²SCAN+rVV10": [-5.14, -4.99, -4.92, -4.85], "optB88-vdW": [-5.19, -5.03, -4.96, -4.9], "RPBE": [-3.96, -3.8, -3.73, -3.66]}, "agreement": "The functionals agree on the sign at 300 °C, where they differ by up to 1.23 eV, or 27% of its mean size."}}, "decomposition_in_the_gas": {"method": "Single points in Gaussian bases in our DFT code, on PBE0-D3(BJ) structures, for the single steps that a search with the learned potential OrbMol-v2 found likeliest. Saddles have transition-state theory's rates, and bonds that break without one a ceiling, from rejoining at every collision. The rates are for 10 Pa of the vapour in 100 Pa of N2, and are forward ones alone, so less is lost where the products rejoin. Surfaces, chains and routes of several steps aren't counted, and can be far faster. Against 5 measured rates of silanes' and aluminium alkyls' eliminations at high pressure, the rates were off by a mean factor of 18.1 in ωB97M-V, 19.8 in PBE0-D3(BJ) and 86.0 in r²SCAN-D4. As free-energy barriers, in ωB97M-V, 8 differences between them of over 0.2 eV (0.68 on average) were 29% off, and 100% had the right sign. So ωB97M-V missed our pass mark (tenfold, with differences under 50% off and 85% right in sign). No transition metal's rate was checked, nor the slowing at low pressure. These rates aren't in the simulation.", "Mo(CO)6": {"fastest_at_400_°C": "Mo(CO)6 → Mo(CO)5 + CO", "log10 of a ceiling on the calculated channels' forward rate per second at 200, 300 and 400 °C": {"ωB97M-V": [1.6, 4.4, 5.6], "PBE0-D3(BJ)": [0.0, 3.2, 5.1], "r²SCAN-D4": [0.0, 3.2, 5.1], "ωB97M(2)": [0.3, 3.5, 5.2], "CCSD(T)": [1.2, 4.1, 5.5]}}, "H2O2": {"fastest_at_400_°C": "H2O2 → 2 OH", "doubts": ["The total lacks H2O2 → H2 + O2, which has no rate but may be faster."], "log10 of a ceiling on the calculated channels' forward rate per second at 200, 300 and 400 °C": {"ωB97M-V": [-11.9, -8.1, -5.5], "PBE0-D3(BJ)": [-11.1, -7.5, -4.9], "r²SCAN-D4": [-10.5, -7.0, -4.5], "ωB97M(2)": [-12.1, -8.3, -5.6], "CCSD(T)": [-11.5, -7.8, -5.2]}}}}, "simulated_growth": {"about": "Simulated every 25 °C. Growth is the metal's atoms a nm² in the last cycle, and counts from 0.15. It's unlimited, as in chemical vapour deposition, if it's over 30 or if a dose of the precursor by itself still deposits over a quarter as much after 200 to 1,900 s of it, on the shared steps, which lack any traps or routes that this cycle's add. That deposit may then still be changing, by tenfold or more. What one reactant deposits otherwise is named at about that share, and etching is a net loss of the metal. Such rates assume an endless supply of gas. Self-limited growth needn't be saturated, since the cycle may clear the residues that stop a reactant by itself. A window is where growth is self-limited, the metal's share of the deposit is within 9 at.% of the film's, the precursor doesn't go on depositing with its residues, and no foreign solid is named. One is named only if it's favoured at the end of every dose (in unlimited growth, of the precursor's), among the elements and the incomplete set of compounds, nearly all binary, that were calculated. The face also has to hold over one atom a nm² of each of its foreign elements, even if only in whole ligands, so a solid may be favoured within a window too. Of several, the one that gains most for each of its atoms is named, though another may be more stable. Wherever growth passed those tests as self-limited, up to five cycles were also run with the precursor's dose 100 times as long, and likewise with that of any co-reactant with Al or Zn. The precursor's part of a deposit is its metal, and that co-reactant's is all the rest. Unless that part was then under 4.5 atoms a nm², or under 7.5 times the usual growth, whole runs followed with the dose 10 and 100 times as long, and one that swings gives its mean. A rise from one length to the next is steep if each usual dose's length adds over 0.15 atoms a nm², and over a quarter of the usual growth. Growth doesn't count as self-limited where that part passes 45 atoms a nm² (80 for the precursor on a metal, with a co-reactant of Si or B, or with one of Al or Zn where the precursor alone deposits under 0.15) with or after a steep rise, even if it then levels off. Where the hundredfold dose gave under 45, but over 13.5 and over 22.5 times the usual growth, a dose 1,000 times as long was run too, which counts only if its own rise is steep. All those runs start from the clean face, which a longer dose can poison sooner, so a rise can be missed. The amounts are given up to 400 °C, and not for the further runs. All four functionals put every checked deposition from a halide, a carbonyl or RuO4 too far uphill, by about half of its enthalpy's mean size, so a lack of growth, or etching, may be false even where they agree.", "doubt": "The precursor's carbon has no sink in the model's main runs, so any that stays shuts the face, and limits the growth by assumption. A lack of deposition by the precursor alone, or a window's upper end, is therefore no sign that it's stable. In the other limit, if its carbon can also become graphite with no barrier, which may be too easy, the precursor alone first goes on depositing at 125 °C in rev-vdW-DF2. Only bare C atoms and chains become graphite, so any other fragments can jam the face, and delay that by over 100 K. Near or below the simulated amounts of O*, DFT's layers rebuild the face or react, so their saturation is unsure, and a real face may go on reacting.", "rev-vdW-DF2": {"°C": [100, 150, 200, 250, 300, 350, 400], "Mo in a cycle": [2.3, 4.3, 70, 1200, 13000, 78000, 120000], "Mo from the precursor alone, with no sink for its carbon": [0.036, 1.8, 47, 840, 240, 1100, 2200], "the same if its residues can form solids": [0.04, 1.9, 55, 1000, 10000, 270, 140], "Mo from the precursor alone, if its residues can form solids, and its carbon graphite, with no barrier": [0.04, 1.9, 55, 1000, 10000, 270, 140], "atoms a nm² in a cycle with longer doses of Mo(CO)6": {"125 °C": {"times as long": [1, 10, 100], "Mo": [2.6, 4.4, 23]}}, "C left in broken ligands by its first dose": [0, 0.16, 3.0, 4.6, 4.6, 4.5, 7.1]}, "r²SCAN+rVV10": {"°C": [100, 150, 200, 250, 300, 350, 400], "Mo in a cycle": [2.3, 2.4, 7.5, 120, 1600, 13000, 62000], "Mo from the precursor alone, with no sink for its carbon": [0, 0.18, 5.0, 79, 850, 210, 1100], "the same if its residues can form solids": [0, 0.18, 5.0, 94, 1300, 9800, 1600], "Mo from the precursor alone, if its residues can form solids, and its carbon graphite, with no barrier": [0, 0.18, 5.0, 94, 1300, 9800, 1600], "C left in broken ligands by its first dose": [0, 0.096, 0.3, 2.7, 4.6, 4.5, 4.4]}, "optB88-vdW": {"°C": [100, 150, 200, 250, 300, 350, 400], "Mo in a cycle": [2.3, 9.3, 220, 3600, 36000, 130000, 74000], "Mo from the precursor alone, with no sink for its carbon": [0.1, 6.4, 170, 2700, 240, 1300, 2600], "Mo from the precursor alone, if its residues can form solids, and its carbon graphite, with no barrier": [0.1, 6.8, 180, 3000, 100, 32, 11], "C left in broken ligands by its first dose": [0, 0.42, 4.6, 4.6, 4.5, 7.0, 7.1]}, "RPBE": {"°C": [100, 150, 200, 250, 300, 350, 400], "Mo in a cycle": [110, 2600, 38000, 140000, 140000, 110000, 41000], "Mo from the precursor alone, with no sink for its carbon": [84, 1900, 130, 87, 83, 51, 91], "Mo from the precursor alone, if its residues can form solids, and its carbon graphite, with no barrier": [88, 1900, 140, 45, 22, 12, 7.6], "C left in broken ligands by its first dose": [0.14, 2.7, 2.3, 3.9, 3.9, 3.6, 3.5]}, "rev-vdW-DF2, if every adsorbate crowds every other": {"50 to 100 °C": "no growth of Mo, with solid C favoured", "125 to 250 °C": "no growth of Mo, with solid MoO2 favoured", "275 to 300 °C": "no growth of Mo, with solid MoO2 favoured; the precursor by itself deposits more if its residues can form Mo2C", "325 to 650 °C": "no growth of Mo, with solid MoO2 favoured"}}, "one_simulated_cycle": {"about": "Cycle 25 of rev-vdW-DF2's simulation at 100 °C, on each nm². Only the largest amounts are given.", "doses": [{"dose": "Mo(CO)6", "gases_given_off_less_taken_up": {"CO2(g)": 8.2, "CO(g)": 2.9, "Mo(CO)6(g)": -2.3}, "left_after_its_purge": {"O*": 14, "Mo(CO)4*": 2.2, "H*": 0.14}}, {"dose": "H2O2", "gases_given_off_less_taken_up": {"H2O2(g)": -11, "H2O(g)": 11, "CO2(g)": 2.5}, "left_after_its_purge": {"O*": 16, "CO2*": 6.4, "H*": 0.14}}]}, "simulated_window_up_to_400_°C": {"rev-vdW-DF2": "none", "r²SCAN+rVV10": "none", "optB88-vdW": "none", "RPBE": "none", "agreement": "No functional has one.", "rev-vdW-DF2, if every adsorbate crowds every other": "none", "self-limited growth, without the window's other conditions": {"rev-vdW-DF2": "50 to 125 °C", "r²SCAN+rVV10": "50 to 150 °C", "optB88-vdW": "50 to 100 °C", "RPBE": "none"}}}